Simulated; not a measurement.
{"formula": "Pr4O3I4", "space_group": "Pmm2", "property": "effective masses", "method": {"name": "r²SCAN+rVV10 without spin–orbit coupling or phonons, as the bare bands' conductivity masses, averaged over each edge's carriers at 300 K", "program": "Our DFT code and BoltzTraP2 26.3.1"}, "notes": ["The layers lie in the ab plane.", "A carrier's mass is the harmonic mean over directions.", "The distance to the next band is the least at one k-point, among the states within 0.1 eV of the edge.", "Real 4f levels, which are left out, can lie within the gap, and then take the place of a band edge.", "Coordinates of k are in the reciprocal axes of the conventional cell.", "The remaining notes are on the crystal's structure and ground state.", "Pr is calculated as trivalent, with its 4f electrons held in the core, so their moment and levels are left out. Its PAW file is pslibrary's, regenerated with an added f projector that was set by agreement with VASP.", "Pr's filled 4f level can really lie above the anions' bands, and narrow the gap greatly.", "The ground state's values with spin–orbit coupling are our DFT code's without it, plus the changes that VASP finds in r²SCAN, since our DFT code can't add it with our PAW files that hold 4f electrons in the core."], "caution": "Some of these results are doubtful; see the notes after them.", "structure": {"cell": {"a": 4.078, "b": 8.181, "c": 9.162}, "sites": [["Pr", "1a", 0, 0, 0], ["Pr", "1b", 0, 0.5, 0.0055], ["Pr", "2h", 0.5, 0.2467, 0.7385], ["O", "1c", 0.5, 0, 0.8721], ["O", "2g", 0, 0.2553, 0.8708], ["I", "1a", 0, 0, 0.5355], ["I", "1b", 0, 0.5, 0.5463], ["I", "2h", 0.5, 0.2511, 0.2024]], "relaxed_in": "r²SCAN+rVV10", "starting_structure": "a calculated one from the Open Quantum Materials Database"}, "values": {"electron_mass_mₑ": 0.94, "electron_masses_by_direction_mₑ": {"along b": 0.79, "along a": 0.89, "along c": 1.2}, "electron_mass_within_layers_mₑ": 0.84, "electron_density_of_states_mass_mₑ": 0.89, "effective_density_of_conduction_states_at_300_K_per_cm3": 2.1e+19, "conduction_bottom_at": "Γ", "distance_to_the_next_conduction_band_eV": 0.8, "hole_mass_mₑ": 8.0, "hole_masses_by_direction_mₑ": {"along a": 3.9, "along b": 12, "along c": 30}, "hole_mass_within_layers_mₑ": 5.9, "hole_density_of_states_mass_mₑ": 8.6, "effective_density_of_valence_states_at_300_K_per_cm3": 6.3e+20, "valence_top_at": "zone-boundary point k = (0.5, 0, 0.5)", "distance_to_the_next_valence_band_eV": 2.67}, "ground_state": {"method": "r²SCAN+rVV10", "program": "our DFT code", "energy_above_hull_meV_per_atom": 0, "magnetic_order_without_4f_moments": "none"}, "notes_on_the_results": {"notes": ["HSE06 puts the valence top at zone-boundary point k = (0.5, 0, 0), so the holes' masses may differ from these.", "The remaining notes are on the crystal's structure and ground state.", "At its size, the gap in r²SCAN+rVV10 is typically 20 to 40% too narrow, by our tests, and can be under half the real one."], "on_the_method": {"known_error": "We have no test on bands as narrow as its holes', whose masses depend strongly on the functional, and whose real carriers often hop as small polarons."}}, "run_times": {"this_property": ["Our DFT code, r²SCAN+rVV10 single point with band energies, 5 runs (11 atoms, 72 k-points): from 7 s (bands at 45 k-points) to 80 s (bands at 320 k-points) on 16 vCPUs, summing to 2.7 min.", "BoltzTraP2, band interpolation and Boltzmann transport (11 atoms, 3 bands, 275 irreducible k-points): 3 s on 4 vCPUs (Intel Xeon).", "Together these used 43 vCPU-minutes."]}}